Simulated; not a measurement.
{"formula": "Cs9AlO4", "space_group": "I4/mcm", "property": "electric field gradients and quadrupole couplings", "method": {"name": "r²SCAN+rVV10", "program": "dft", "known_error": "In our tests on 74 crystals, none a known magnet or with a U, 83 quadrupole couplings lay typically 10% from the measured ones, but small ones can be far off, and in four salts with nearly degenerate d orbitals Fe's Mössbauer splittings were mostly 1.6 to 3 times too large."}, "notes": ["The gradients are for atoms at rest. Vzz is the tensor's principal value of largest size. A coupling is the size of eQVzz/h, for the isotope's tabulated quadrupole moment Q (Stone, IAEA, INDC(NDS)-0833, 2021). A site's number counts its element's sites in the structure's order.", "The gradients are those of the magnetic state, whose order, uneven filling of the orbitals or slight distortion can give a site a gradient or an asymmetry that the structure's symmetry forbids. Where it makes a site's atoms differ, the largest is given. An NQR line leaves out the hyperfine field of that order, which would split it."], "caution": "Some of these results are doubtful; see the notes after them.", "values": {"sites": {"Cs1": {"Vzz_1e21_V_per_m2": 1.44, "asymmetry": 0.0, "isotope": "133Cs", "quadrupole_coupling_size_MHz": 0.119, "highest_NQR_line_MHz": 0.026}, "Cs2": {"Vzz_1e21_V_per_m2": 7.72, "asymmetry": 0.25, "isotope": "133Cs", "quadrupole_coupling_size_MHz": 0.641, "highest_NQR_line_MHz": 0.136}, "Cs3": {"Vzz_1e21_V_per_m2": 16.0, "asymmetry": 0.4, "isotope": "133Cs", "quadrupole_coupling_size_MHz": 1.33, "highest_NQR_line_MHz": 0.28}, "Cs4": {"Vzz_1e21_V_per_m2": -16.5, "asymmetry": 0.59, "isotope": "133Cs", "quadrupole_coupling_size_MHz": 1.37, "highest_NQR_line_MHz": 0.283}, "Al": {"Vzz_1e21_V_per_m2": -0.3, "asymmetry": 0.0, "Vzz_axis": "along c", "isotope": "27Al", "quadrupole_coupling_size_MHz": 1.08, "highest_NQR_line_MHz": 0.323}, "O": {"Vzz_1e21_V_per_m2": 0.92, "asymmetry": 0.82, "isotope": "17O", "quadrupole_coupling_size_MHz": 0.571, "highest_NQR_line_MHz": 0.155}}}, "structure": {"cell": {"a": 15.483, "c": 12.271}, "sites": [["Cs", "4c", 0, 0, 0], ["Cs", "8h", 0.081, 0.581, 0], ["Cs", "8h", 0.3391, 0.8391, 0], ["Cs", "16j", 0.2754, 0, 0.25], ["Al", "4b", 0, 0.5, 0.25], ["O", "16l", 0.0662, 0.5662, 0.3364]], "relaxed_in": "r²SCAN+rVV10", "starting_structure": "a calculated one from the Materials Project"}, "ground_state": {"method": "r²SCAN+rVV10", "program": "dft", "energy_above_hull_meV_per_atom": 0, "magnetic_order": "ferromagnetic", "kind_of_order_is_decided_in_this_method": false}, "notes_on_the_results": {"notes": ["By Löwdin's projections, Al's p orbital along the axis of Vzz holds 0.45 electrons, and the two across it 0.45 each on average. These counts move charge from anions to cations, so they compare only between sites with like neighbours, and to about 0.03 electron. In our tests an imbalance of under 0.2 electron followed the gradient poorly.", "At Cs1, Cs2, Cs3, Cs4 and O, a coarser mesh of k-points may change the gradient by up to a quarter, or by 0.04 × 10²¹ V/m² where it is small.", "Where the asymmetry is near 1, Vzz's sign and axis say little.", "The remaining notes are on the crystal's structure and ground state.", "The magnetic order is undecided, since no order with opposed spins was tried. DFT often gives a metal weak moments that the real one lacks, so this one's may not be real."]}, "run_times": {"this_property": ["r²SCAN+rVV10 single point with electric field gradients, 2 runs (28 atoms, spin-polarised): 2.1 min (45 k-points) and 3.6 min (96 k-points) on 16 vCPUs (AMD EPYC).", "r²SCAN+rVV10 single point (28 atoms, 4×4×4 k-mesh, spin-polarised): 2.6 min on 16 vCPUs (AMD EPYC).", "Together these used 2.2 vCPU-hours."]}}